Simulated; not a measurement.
{"formula": "HfGaSn", "space_group": "Cmcm", "property": "orbital make-up of the electronic states", "method": {"name": "r²SCAN, with Löwdin's projections of the states", "program": "our DFT code", "known_error": "In our tests on 61 crystals, our DFT code and VASP agreed within 0.05 eV on a centre and 1 point on a share nine times in ten, but another choice of orbitals often changes a share by 10 to 60% of itself, and typically moves a centre by 0.1 eV, or by 0.3 for an early metal's d and 0.7 for a metal's p."}, "notes": ["Our DFT code projects the states on free atoms' orbitals, made orthogonal by Löwdin's method, and our own script averages over energy, so counts and shares are approximate.", "A shell's centre is the mean energy of the middle 80% of its filled states, over all its element's atoms, and its marks are the means around their 10% and 90% points. Its count includes its share of the bonds, so a formally empty shell has one too.", "Energies are from the Fermi level, and states are counted down to −17 eV. A shell may have gaps between its marks, so its centre is a mean and needn't be a level. Weight in a distant band can pull a mark far out, and the centre too.", "Densities of states are of both spins, and are converged to about 5%, except beside narrow peaks and in dips. Those at the Fermi level are averaged over about 0.1 eV, so beside a steep edge they take in its tail.", "The rest of the states lies in shells that aren't named, such as most elements' outer s, or in no orbital, as between the atoms. Most metals' empty p shells aren't projected on, so their neighbours' counts and shares take in part of that weight.", "These states are calculated without spin–orbit coupling, which would split Hf 5d and Sn 5p.", "The remaining notes are on the crystal's structure and ground state.", "r²SCAN puts grey tin, the reference for Sn, about 0.1 eV per atom too far below white tin, the metal (against the real difference in Mehl et al., arXiv:2010.07168). So a metal's formation energy can be about 0.1 eV too high for each Sn atom, as our fit to measured intermetallics also finds, with a wide scatter. That changes its energy above the hull only where elemental Sn is a competing phase."], "values": {"filled_shells": {"Hf 5d": {"electrons_per_atom": 3.2, "centre_eV": -2.19, "lower_mark_eV": -6.5, "upper_mark_eV": -0.4}, "Ga 4s": {"electrons_per_atom": 1.1, "centre_eV": -6.61, "lower_mark_eV": -9.3, "upper_mark_eV": -2.5}, "Ga 4p": {"electrons_per_atom": 2.3, "centre_eV": -3.13, "lower_mark_eV": -7.8, "upper_mark_eV": -0.8}, "Sn 5s": {"electrons_per_atom": 1.3, "centre_eV": -7.76, "lower_mark_eV": -11.1, "upper_mark_eV": -2.9}, "Sn 5p": {"electrons_per_atom": 2.6, "centre_eV": -3.71, "lower_mark_eV": -8.7, "upper_mark_eV": -1.0}}, "states_at_the_fermi_level_per_eV_per_atom": 0.44, "mean_states_per_eV_per_atom_in_ranges_from_the_fermi_level": {"−1.5 to 0 eV": 0.53, "−0.3 to 0 eV": 0.46, "0 to 0.3 eV": 0.38, "0 to 1.5 eV": 0.31}, "shares_at_the_fermi_level_percent": {"Hf 5d": 56, "Sn 5p": 18, "Ga 4p": 16, "Ga 4s": 4, "Sn 5s": 3, "the rest": 3}, "states_at_the_fermi_level_per_eV_per_atom_of_its_element": {"Hf 5d": 0.75, "Ga 4s": 0.055, "Ga 4p": 0.21, "Sn 5s": 0.034, "Sn 5p": 0.24}}, "structure": {"cell": {"a": 4.105, "b": 14.692, "c": 4}, "sites": [["Hf", "4c", 0, 0.0913, 0.25], ["Ga", "4c", 0, 0.4451, 0.25], ["Sn", "4c", 0, 0.7519, 0.25]], "relaxed_in": "r²SCAN", "starting_structure": "a calculated one from the Alexandria database"}, "ground_state": {"method": "r²SCAN", "program": "our DFT code", "energy_above_hull_meV_per_atom": 72, "magnetic_order": "none"}, "notes_on_the_results": {"notes": ["Within 1.5 eV of the Fermi level the density of states, per eV and atom and averaged over about 0.1 eV, is highest (0.73) at −1.20 eV. Within 1.5 eV of the Fermi level it is lowest (0.24) at +0.60 eV."]}, "run_times": {"this_property": ["Our DFT code, r²SCAN single point with density of states (6 atoms, 9×9×9 k-mesh, 4,624-point k-mesh for the density of states): 29 s on 16 vCPUs (AMD EPYC)."]}}